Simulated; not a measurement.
{"formula": "C26H16F8P2", "space_group": "P-1", "property": "orbital make-up of the electronic states", "method": {"name": "r²SCAN+rVV10, with Löwdin's projections of the states", "program": "our DFT code", "known_error": "In our tests on 61 crystals, our DFT code and VASP agreed within 0.05 eV on a centre and 1 point on a share nine times in ten, but another choice of orbitals often changes a share by 10 to 60% of itself, and typically moves a centre by 0.1 eV, or by 0.3 for an early metal's d and 0.7 for a metal's p."}, "notes": ["Our DFT code projects the states on free atoms' orbitals, made orthogonal by Löwdin's method, and our own script averages over energy, so counts and shares are approximate.", "A shell's centre is the mean energy of the middle 80% of its filled states, over all its element's atoms, and its marks are the means around their 10% and 90% points. Its count includes its share of the bonds, so a formally empty shell has one too.", "Energies are from the valence-band top, and states are counted down to −12 eV. A shell may have gaps between its marks, so its centre is a mean and needn't be a level. Weight in a distant band can pull a mark far out, and the centre too.", "The shares of the highest filled and the lowest empty state are means over any states that are degenerate with them. Those within 0.3 eV can differ, since a flatter band nearby can outweigh that state.", "The rest of the states lies in shells that aren't named, such as most elements' outer s, or in no orbital, as between the atoms.", "The remaining notes are on the crystal's structure and ground state.", "In a crystal of molecules, the gap in r²SCAN+rVV10 was typically 35 to 45% narrower than by G₀W₀ in our tests."], "caution": "Some of these results are doubtful; see the notes after them.", "structure": {"cell": {"a": 7.203, "b": 8.954, "c": 9.18, "alpha": 111.54, "beta": 97.36, "gamma": 96.13}, "sites": [["C", "2i", 0.0055, 0.29, 0.0211], ["C", "2i", 0.0063, 0.9577, 0.199], ["C", "2i", 0.0901, 0.8649, 0.0773], ["C", "2i", 0.1699, 0.0907, 0.7695], ["C", "2i", 0.1825, 0.3461, 0.9984], ["C", "2i", 0.2013, 0.6332, 0.4568], ["C", "2i", 0.2599, 0.2456, 0.8758], ["C", "2i", 0.2151, 0.4793, 0.4532], ["C", "2i", 0.2628, 0.7762, 0.5919], ["C", "2i", 0.292, 0.4652, 0.5931], ["C", "2i", 0.347, 0.7537, 0.7262], ["C", "2i", 0.3601, 0.6027, 0.7315], ["C", "2i", 0.4755, 0.051, 0.5802], ["H", "2i", 0.0576, 0.6322, 0.8842], ["H", "2i", 0.1634, 0.3741, 0.344], ["H", "2i", 0.2266, 0.9138, 0.0612], ["H", "2i", 0.2599, 0.4663, 0.0737], ["H", "2i", 0.2981, 0.3453, 0.594], ["H", "2i", 0.4248, 0.9509, 0.3206], ["H", "2i", 0.4822, 0.1775, 0.5927], ["H", "2i", 0.4229, 0.5945, 0.8413], ["P", "2i", 0.2278, 0.97, 0.5771], ["F", "2i", 0.1017, 0.1073, 0.2958], ["F", "2i", 0.1225, 0.6453, 0.3209], ["F", "2i", 0.434, 0.3047, 0.8591], ["F", "2i", 0.4198, 0.8866, 0.859]], "relaxed_in": "r²SCAN+rVV10", "starting_structure": "a measured one from the Crystallography Open Database"}, "values": {"filled_shells": {"C 2p": {"electrons_per_atom": 2.7, "centre_eV": -5.43, "lower_mark_eV": -10.1, "upper_mark_eV": -1.4}, "H 1s": {"electrons_per_atom": 0.7, "centre_eV": -6.24, "lower_mark_eV": -10.4, "upper_mark_eV": -3.8}, "P 3p": {"electrons_per_atom": 2.8, "centre_eV": -3.09, "lower_mark_eV": -7.9, "upper_mark_eV": -0.2}, "F 2p": {"electrons_per_atom": 5.3, "centre_eV": -6.49, "lower_mark_eV": -9.9, "upper_mark_eV": -3.8}}, "shares_within_0.3_eV_of_the_valence_band_top_percent": {"P 3p": 49, "C 2p": 27, "H 1s": 3, "F 2p": 3, "the rest": 18}, "shares_within_0.3_eV_of_the_conduction_band_bottom_percent": {"C 2p": 83, "P 3p": 4, "F 2p": 2, "H 1s": 1, "the rest": 9}, "shares_of_the_highest_filled_state_percent": {"P 3p": 51, "C 2p": 25, "F 2p": 3, "H 1s": 2, "the rest": 19}, "shares_of_the_lowest_empty_state_percent": {"C 2p": 81, "P 3p": 5, "F 2p": 2, "H 1s": 1, "the rest": 11}}, "ground_state": {"method": "r²SCAN+rVV10", "program": "our DFT code", "energy_above_hull_meV_per_atom": 321, "magnetic_order": "none"}, "notes_on_the_results": {"notes": ["What a shell has below the lowest energy that is counted, as in the 2s bands of N, O and F, is left out, so its count can be short. That limit may run through a band here, so the marks and centres of C 2p and H 1s may depend on it.", "The remaining notes are on the crystal's structure and ground state.", "The crystal's relaxation moved far from the starting structure.", "Its volume ends 10% smaller and its cell's c ends 7% shorter than in the measured structure from which it began. The calculation leaves out thermal and zero-point expansion."]}, "run_times": {"this_property": ["Our DFT code, r²SCAN+rVV10 single point with density of states (52 atoms, 36 k-points, 392-point k-mesh for the density of states): 2.7 min on 16 vCPUs (Intel Xeon)."]}}